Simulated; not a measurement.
{"formula": "Y4CoIr", "space_group": "C2/c", "property": "electric field gradients and quadrupole couplings", "method": {"name": "r²SCAN", "program": "dft", "known_error": "These runs use the DFT code's usual PAW data, as the ground state did."}, "notes": ["The gradients are for atoms at rest. Vzz is the tensor's principal value of largest size. A coupling is the size of eQVzz/h, for the isotope's tabulated quadrupole moment Q (Stone, IAEA, INDC(NDS)-0833, 2021). A site's number counts its element's sites in the structure's order.", "Spin–orbit coupling is left out, which can move the gradients at and beside Ir. In our tests it moved some heavy elements' by next to nothing, and Bi's in Bi₂Se₃ by over half.", "The gradients are those of the magnetic state, whose order, uneven filling of the orbitals or slight distortion can give a site a gradient or an asymmetry that the structure's symmetry forbids. Where it makes a site's atoms differ, the largest is given. An NQR line leaves out the hyperfine field of that order, which would split it.", "The remaining notes are on the crystal's structure and ground state.", "r²SCAN puts the magnetic metals Cr, Fe and Co too low in energy beside many of their compounds, so one that has been made can seem unstable, most of all where that element is among its competing phases.", "r²SCAN can give a metal moments that are too large, or that the real one lacks, and can choose the wrong order."], "caution": "Some of these results are doubtful; see the notes after them.", "values": {"sites": {"Y1": {"Vzz_1e21_V_per_m2": 4.47, "asymmetry": 0.62}, "Y2": {"Vzz_1e21_V_per_m2": 7.33, "asymmetry": 0.91}, "Co": {"Vzz_1e21_V_per_m2": -1.55, "asymmetry": 0.24, "isotope": "59Co", "quadrupole_coupling_size_MHz": 15.7, "highest_NQR_line_MHz": 3.35}, "Ir": {"Vzz_1e21_V_per_m2": 14.3, "asymmetry": 0.33, "Vzz_axis": "at 27° to its shortest bond (to Y)", "isotope": "191Ir", "quadrupole_coupling_size_MHz": 282, "highest_NQR_line_MHz": 144}}}, "structure": {"cell": {"a": 8.941, "b": 12.867, "c": 6.316, "beta": 124.69}, "sites": [["Y", "8f", 0.1294, 0.1769, 0.0977], ["Y", "8f", 0.1987, 0.4395, 0.2623], ["Co", "4e", 0, 1.0009, 0.25], ["Ir", "4e", 0, 0.6368, 0.25]], "relaxed_in": "r²SCAN", "starting_structure": "a calculated one from the Alexandria database"}, "ground_state": {"method": "r²SCAN", "program": "dft", "energy_above_hull_meV_per_atom": 63, "magnetic_order": "ferrimagnetic"}, "notes_on_the_results": {"notes": ["By Löwdin's projections in the DFT code, Ir's d orbitals hold 8.17 electrons, and dxy + dx²−y² − (dxz + dyz)/2 − dz² is +0.01, with z along the axis of Vzz. These counts move charge from anions to cations, so they compare only between sites with like neighbours, and to about 0.03 electron. A positive imbalance makes Vzz more positive, but uneven p orbitals, which aren't counted, often outweigh it.", "The gradient at Ir is less sure than the known error says.", "At Y1, Y2 and Co, a coarser mesh of k-points may change the gradient by up to a quarter, or by 0.04 × 10²¹ V/m² where it is small.", "Where the asymmetry is near 1, Vzz's sign and axis say little."]}, "run_times": {"this_property": ["r²SCAN single point with electric field gradients (12 atoms, 640 k-points, spin-polarised): 5.2 min on 16 vCPUs (Intel Xeon).", "r²SCAN single point with electric field gradients on a coarser k-mesh as a check (12 atoms, 320 k-points, spin-polarised): 2.8 min on 16 vCPUs (Intel Xeon).", "r²SCAN single point (12 atoms, 320 k-points, spin-polarised): 3.0 min on 16 vCPUs (Intel Xeon).", "Together these used 2.9 vCPU-hours."]}}